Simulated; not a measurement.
{"formula": "CrTeSe4", "space_group": "C2/m", "property": "magnetic ground state among collinear orders", "method": {"name": "r²SCAN+rVV10", "program": "dft", "known_error": "On metals of V to Ni other than oxides and halides in our tests, it told rightly whether a magnet has a net moment or is an antiferromagnet in 82 of 96, made strong magnets' net moments 14% too large on average, and gave moments to 13 of 22 that have no magnetic order. Its competing phases and elements may have used any of our builds. Put on one zero, their energies agreed within 0.13 meV per atom in nine of ten, but about one magnetic run in fifty ended in another state."}, "notes": ["The moments are spins alone, and a site's is that within a sphere whose radius is about 0.4 of its atom's shortest bond.", "A label such as Se1 counts that element's sites, in the structure's order.", "The values with spin–orbit coupling rest on a further run, with no atom moved and the spins started along c. All the others leave it out.", "Plain r²SCAN's moments in the antiferromagnetic metals that we tested were about right where the measured ones are large, but 1 to 2 μB too high where those are about 2 μB or less. Plain r²SCAN also gives moments, small or large, to many metals that have no magnetic order."], "caution": "Some of these results are doubtful; see the notes after them.", "values": {"magnetic_order": "antiferromagnetic", "kind_of_order_is_decided_in_this_method": false, "net_moment_μB_per_formula_unit": 0.0, "site_moments_μB": {"Cr": [2.74, -2.74], "Se1": [0.11, -0.11], "Se2": [0.18, -0.18]}, "with_spin_orbit": {"sizes_of_spin_moments_μB": {"Cr": 2.75, "Se": 0.14}}, "without_it_on_the_same_k_points": {"sizes_of_spin_moments_μB": {"Cr": 2.75, "Se": 0.15}}, "list_of_orders": [{"order": "the ground state's order (spins opposed in none of the Cr–Cr pairs at 3.73 Å, none at 6.55 Å and all at 6.97 Å)", "energy_meV_per_magnetic_atom": -2.1}, {"order": "spins opposed in none of the Cr–Cr pairs at 3.73 Å, none at 6.55 Å and half at 6.97 Å", "energy_meV_per_magnetic_atom": -1.1}, {"order": "parallel spins", "energy_meV_per_magnetic_atom": 0}, {"order": "spins opposed in none of the Cr–Cr pairs at 3.73 Å, all at 6.55 Å and all at 6.97 Å", "energy_meV_per_magnetic_atom": 120}, {"order": "spins opposed in all of the Cr–Cr pairs at 3.73 Å, none at 6.55 Å and half at 6.97 Å", "energy_meV_per_magnetic_atom": 142}]}, "structure": {"cell": {"a": 13.38, "b": 3.734, "c": 6.553, "beta": 117.47}, "sites": [["Cr", "2a", 0, 0, 0], ["Te", "2d", 0, 0.5, 0.5], ["Se", "4i", 0.1307, 0, 0.8179], ["Se", "4i", 0.38, 0, 0.7372]], "relaxed_in": "r²SCAN+rVV10", "starting_structure": "a calculated one from the Alexandria database"}, "ground_state": {"method": "r²SCAN+rVV10", "program": "dft", "energy_above_hull_meV_per_atom": 19}, "notes_on_the_results": {"notes": ["By their coarse meshes of k-points, the list's energies can be several meV off.", "Another structure of this formula, one from Alexandria in space group P2/m, lies 5 meV per atom below the crystal.", "The magnetic order is undecided, since the lowest states are too close to rank with confidence. One of them has a net moment of 2.1 μB per formula unit, and the values are for another. Spins are parallel out to 6.55 Å, and opposed in all of the Cr–Cr pairs at 6.95 Å and in all at 7.12 Å. The spins form alternating (100) layers, 5.9 Å apart.", "This is the lowest state found from 13 collinear starts. The list's distances and energies, per Cr, are from rougher runs with fewer k-points, on the structure relaxed from parallel spins. With the two compared states relaxed and with the full k-points, this state lies 3.2 meV per Cr below parallel spins. The list leaves out further states, from +124 up.", "The ground state's bands, in r²SCAN+rVV10, touch or overlap only slightly, and that functional can close a real gap."]}}